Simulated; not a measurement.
{"formula": "Sc5Ge4", "space_group": "Pnma", "property": "lattice thermal conductivity", "of": {"temperature_K": 600}, "method": {"name": "the phonons' Boltzmann equation with three-phonon, four-phonon and isotope scattering but none by electrons, and wave-like tunnelling between branches, on forces from r²SCAN", "program": "The DFT code, phono3py 4.13 and FourPhonon 1.3, with our own scripts for the force constants", "known_error": "In our test on six metals, against the lattice's part in published calculations that have the electrons' scattering, three came within 15% and three were about 2 to 4 times too high, and four carbides and nitrides that we checked for their high values were 4 to 9 times too high."}, "notes": ["The conductivity is a mean over directions, for the perfect lattice as it is at 0 K, whether or not that survives to this temperature.", "The force constants were fitted to the forces in 40 randomly displaced supercells, without the long-range forces of Born charges, which need a gap.", "In r²SCAN the crystal has no gap, or one of under 0.1 eV. Heat that electrons carry, which is most of a good metal's, is left out, and so is their scattering of phonons. In our test, InAs, InSb and black phosphorus, whose calculated gaps are under 0.1 eV, came within 13% of their measured conductivities. Cu, TiC and θ-TaN came within 15% of the lattice's part in published calculations that have that scattering, but W was 4 times as high. Al was about 2 to 3.5 times as high as published even without it. TiN, HfN, TaC and NbC, which were checked for their high values, were 4 to 9 times as high as published lattice parts.", "The strongest bonds set the cubic forces' share, which says little of a loosely held atom.", "The carriers' medians are weighted by the heat that each mode carries, and that of the free path needn't be the product of the other two. These medians follow whichever modes still carry the heat, so more scattering can raise them.", "Branches are counted from the lowest at each wavevector.", "The phonons' mesh has 147 wavevectors, and a listed mode's share of the heat is that of all its equivalent wavevectors together. The modes nearest Γ also stand for the longer waves that the mesh misses, so their shares, and those of the lowest frequencies, depend on the mesh.", "Tunnelling between branches is in the conductivity, and is left out of the shares of the heat and of the medians.", "The grains' walls are taken to scatter every phonon. The values by axis within one grain have the bulk crystal's tunnelling.", "An element's sites are numbered in the order in which the structure lists them.", "The heat capacity and the diffusivity too are the vibrations' alone.", "The supercells' electrons are smeared by 0.2 eV, which weakens any anomaly that comes from the Fermi surface.", "Wavevectors q are in the reciprocal axes of the conventional cell."], "structure": {"cell": {"a": 7.162, "b": 13.773, "c": 7.228}, "sites": [["Sc", "4c", 0.2128, 0.25, 0.0025], ["Sc", "8d", 0.0332, 0.1009, 0.6762], ["Sc", "8d", 0.1204, 0.6191, 0.8384], ["Ge", "4c", 0.08, 0.25, 0.3801], ["Ge", "4c", 0.3406, 0.25, 0.6412], ["Ge", "8d", 0.2199, 0.0434, 0.0312]], "relaxed_in": "r²SCAN", "starting_structure": "a calculated one from the Materials Project"}, "values": {"conductivity_W_per_m_K": 1.4, "conductivity_by_axis_W_per_m_K": {"a": 1.4, "b": 1.5, "c": 1.4}, "isotopically_pure_conductivity_W_per_m_K": 1.4, "conductivity_in_100_nm_grains_W_per_m_K": 1.3, "conductivity_by_axis_within_one_100_nm_grain_W_per_m_K": {"a": 1.3, "b": 1.3, "c": 1.2}, "frequency_below_which_heat_is_carried_in_100_nm_grains_cm-1": {"50%": 62, "90%": 145}, "percent_of_heat_by_the_lowest_three_branches_in_100_nm_grains": 45, "lattice_thermal_diffusivity_mm2_per_s": 0.68, "isochoric_heat_capacity_MJ_per_m3_K": 2.06, "heat_carriers": {"median_free_path_nm": 9.7, "median_speed_km_per_s": 2.8, "median_lifetime_ps": 3.1, "percent_of_heat_capacity_that_carries_half_the_heat": 1.0}, "frequency_below_which_heat_is_carried_cm-1": {"50%": 61, "90%": 138}, "percent_of_heat_by_frequency_cm-1": {"0 to 40": 22, "40 to 60": 26, "60 to 80": 23, "80 to 100": 8, "100 to 120": 6, "120 to 140": 5, "140 to 160": 3, "160 to 180": 2, "over 180": 4}, "percent_of_heat_by_branch": {"1": 16, "2": 17, "3": 13, "4": 16, "5": 11, "6": 2, "7 to 108": 26}, "modes_that_carry_the_most_heat": [{"branch": 4, "at": "q = (0, 1/3, 0)", "equivalent_wavevectors": 2, "frequency_cm-1": 48, "speed_km_per_s": 5.8, "lifetime_ps": 7.5, "percent_of_heat": 4.4}, {"branch": 5, "at": "q = (0, 1/3, 1/7)", "equivalent_wavevectors": 4, "frequency_cm-1": 61, "speed_km_per_s": 5.4, "lifetime_ps": 5.5, "percent_of_heat": 4.3}, {"branch": 5, "at": "q = (1/7, 1/3, 1/7)", "equivalent_wavevectors": 8, "frequency_cm-1": 63, "speed_km_per_s": 4.3, "lifetime_ps": 3.6, "percent_of_heat": 3.0}, {"branch": 1, "at": "q = (1/7, 1/3, 1/7)", "equivalent_wavevectors": 8, "frequency_cm-1": 37, "speed_km_per_s": 3.4, "lifetime_ps": 4.5, "percent_of_heat": 2.3}, {"branch": 2, "at": "q = (0, 0, 1/7)", "equivalent_wavevectors": 2, "frequency_cm-1": 24, "speed_km_per_s": 3.6, "lifetime_ps": 12, "percent_of_heat": 2.0}, {"branch": 2, "at": "q = (1/7, 1/3, 1/7)", "equivalent_wavevectors": 8, "frequency_cm-1": 40, "speed_km_per_s": 3.0, "lifetime_ps": 4.7, "percent_of_heat": 2.0}, {"branch": 3, "at": "q = (0, 1/3, 0)", "equivalent_wavevectors": 2, "frequency_cm-1": 30, "speed_km_per_s": 3.5, "lifetime_ps": 8.9, "percent_of_heat": 1.9}, {"branch": 2, "at": "q = (1/7, 0, 1/7)", "equivalent_wavevectors": 4, "frequency_cm-1": 30, "speed_km_per_s": 3.3, "lifetime_ps": 7.4, "percent_of_heat": 1.9}], "heat_capacity_weighted_anharmonic_linewidth_percent_of_frequency": 2.2, "cubic_forces_at_classical_thermal_displacements_percent_of_harmonic": 24, "four_phonon_percent_of_heat_carrying_phonons_scattering": 11, "tunnelling_percent_of_conductivity": 27}, "ground_state": {"method": "r²SCAN", "program": "dft", "energy_above_hull_meV_per_atom": 0, "magnetic_order": "none"}, "notes_on_the_results": {"notes": ["The conductivity would be 10% higher without four-phonon scattering, and unchanged in the relaxation-time approximation.", "Our own correction for the longest sound waves, which phono3py's mesh samples poorly, gives 10% of the conductivity.", "Tunnelling isn't calculated again for the mean values without four-phonon scattering, with one isotope of each element and in grains, but is held at 0.38 W/(m K).", "By the fitted force constants, the lowest optical mode at Γ is 34 cm⁻¹, moving the atoms mostly along a, with 52% of its kinetic energy on Ge (25% on Ge3 and 14% on Ge1) and 48% on Sc (25% on Sc2 and 16% on Sc3); and the lowest mode of the waves that double the cell, at q = (0, 1/2, 0), is 23 cm⁻¹, moving the atoms mostly along a, with 55% of its kinetic energy on Ge (27% on Ge3 and 14% on Ge1) and 45% on Sc (21% on Sc2 and 17% on Sc3). Under 40 cm⁻¹ the fit can be off by tens of cm⁻¹, and can hide a weak instability.", "A separate calculation of its harmonic spectrum, by frozen waves, found no imaginary mode at its own wavevectors."]}, "run_times": {"this_property": ["Drawing of randomly displaced supercells: 2 s on 4 vCPUs (AMD EPYC).", "r²SCAN single point, 44 runs: from 94 s (108 atoms, 12 k-points) to 8.8 min (180 atoms, 15 k-points) on 16 vCPUs (AMD EPYC), summing to 2.7 h.", "phono3py and FourPhonon, phonon Boltzmann transport with three-phonon scattering and randomly sampled four-phonon processes, after a fit of force constants to given forces (36 atoms, 147 three-phonon q-points): 11 min on 16 vCPUs (AMD EPYC).", "Together these used 47 vCPU-hours."]}}